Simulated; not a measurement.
{"material": "amorphous Ag₂₂Ge₇Se₄₈S₂₃", "family": "infrared chalcogenide glasses", "design": {"base": "Se", "second": "Ag", "second_percent": 22, "third": "Ge", "third_percent": 7, "fourth": "S", "fourth_percent": 23}, "nominal_atomic_percent": {"Ag": 22.0, "Ge": 7.0, "S": 23.0, "Se": 48.0}, "method": "One cell of this glass, which learned potentials quenched from the melt and DFT then relaxed. One cell's values scatter about the glass's. The melts were cooled under a load, which was chosen to bring six trial glasses near their measured densities. So fast a quench leaves more disorder than a real glass has, and the composition may really crystallise or unmix. VASP then calculated the cells in r²SCAN+rVV10 at one k-point, without spin. A cell counts as relaxed if no force is over 0.15 eV/Å. A learned potential proposes how the ions follow a strain or a field, and directions in which it slides are pinned. That can leave one cell's modulus a fifth too high. The moduli are Voigt's averages, an upper bound. Neighbours are counted within 0.4 Å of the sum of their covalent radii but not across four-membered rings, and their means are over the atoms. The mean bond length averages each kind of bond's median. The formation energy is from the elements' crystals and molecules, whose runs had their own cutoff and k-meshes, with no correction. The electrons' responses are plain r²SCAN's. The spectrum is of independent electrons on a finer mesh, with the empty bands raised by HSE06's shift. Tauc's line is fitted where α is 100,000 to 400,000 per cm. The index is at 1550 nm, from that spectrum alone. The index leaves out the defects' absorption, below the Tauc gap or under 0.25 eV in r²SCAN. A nearly gapless cell's index can be a fifth from the others'.", "check_against_measurements": {"summary": "Against measurements on chalcogenide films and glasses, this method's mean error, and its root-mean-square error in a change, were: density 3% low and 4% (32 cases, and 1 with no value); Young's modulus 14% low and 20% (32 cases); index 7% high and 11% (18 cases); dielectric constant κ 4% high and 24% (8 cases, and 2 with no value); Tauc gap 22% low and 29% (27 cases). Over amorphous materials of all sorts, they were 1% high and 2% for 50 bond lengths, and 1% high and 13% for 53 coordination numbers. Between like materials the Tauc gap did no better than predicting no change. There were too few cases to judge dielectric constant κ. No formation energy or thermal conductivity was compared.", "properties": {"density": {"bar": "met", "least_change_taken_as_resolved": "10%"}, "Young's modulus": {"bar": "missed, with an error in a change of 20%, against a bar of 13% and 44% for predicting no change", "least_change_taken_as_resolved": "22%"}, "refractive index": {"bar": "missed, with an error in a change of 11%, against a bar of 3.5% and 22% for predicting no change", "least_change_taken_as_resolved": "13%"}, "mean bond length": {"bar": "missed, with an error in a change of 2.7% among films, against a bar of 2% and 22% for predicting no change", "least_change_taken_as_resolved": "4%"}, "mean coordination number": {"bar": "missed, with an error in a change of 13% (15% among films), against a bar of 10% and 69% for predicting no change", "least_change_taken_as_resolved": "17%"}}, "failed": {"Tauc gap, between like materials": "an error in a change of 29%, against a bar of 9% and 24% for predicting no change"}}, "atoms_in_the_cell": {"Ag": 22, "Ge": 7, "S": 23, "Se": 48}, "density_g_per_cm3": 5.033, "youngs_modulus_gpa": 23.435, "mean_coordination": 3.4, "mean_bond_length_angstrom": 2.554, "formation_energy_ev_per_atom": -0.023, "bulk_modulus_gpa": 22.802, "shear_modulus_gpa": 8.819, "failures": [], "structure_from_the_learned_potential": {"cubic_cell_side_angstrom": 13.386, "positions_angstrom": {"Ag": [[11.6, 0.638, 9.095], [10.837, 3.023, 13.039], [7.205, 5.339, 2.604], [0.41, 4.992, 10.951], [1.316, 2.468, 0.124], [1.981, 8.136, 12.365], [4.456, 1.964, 7.868], [1.851, 7.923, 8.03], [2.083, 9.638, 4.188], [3.392, 4.127, 3.613], [7.999, 2.382, 2.261], [0.581, 3.078, 4.487], [3.852, 3.633, 10.368], [6.156, 5.322, 11.071], [2.935, 10.381, 7.069], [8.274, 3.729, 4.836], [5.46, 0.738, 5.114], [11.84, 3.633, 9.171], [5.122, 6.61, 0.551], [4.212, 11.704, 2.14], [5.734, 3.916, 6.209], [8.781, 13.247, 8.678]], "Ge": [[7.948, 7.309, 5.132], [1.686, 4.691, 7.113], [13.344, 7.015, 4.938], [13.045, 6.001, 1.48], [0.122, 10.592, 9.647], [5.536, 8.903, 3.401], [11.779, 9.47, 6.854]], "S": [[3.674, 10.697, 12.104], [4.299, 10.205, 4.714], [13.025, 4.385, 13.359], [10.454, 2.589, 2.167], [11.379, 0.642, 12.351], [3.128, 3.352, 6.074], [8.558, 7.653, 7.276], [1.898, 2.07, 2.624], [12.004, 7.25, 6.726], [0.3, 10.641, 7.37], [2.014, 6.683, 5.815], [2.737, 11.92, 0.105], [7.666, 9.212, 4.038], [5.133, 6.674, 3.667], [12.805, 5.235, 3.604], [3.539, 2.033, 12.363], [7.17, 5.163, 0.16], [4.23, 7.136, 11.397], [0.806, 8.616, 10.176], [5.805, 6.631, 5.617], [1.143, 12.35, 10.549], [5.119, 8.691, 10.484], [4.675, 2.506, 0.651]], "Se": [[5.18, 9.205, 1.15], [9.655, 2.299, 8.177], [1.803, 7.097, 1.409], [11.273, 11.409, 10.018], [9.719, 12.192, 1.591], [5.838, 0.64, 11.367], [0.645, 0.229, 7.764], [11.62, 6.19, 9.924], [7.79, 8.205, 12.873], [12.192, 8.416, 12.69], [8.561, 0.314, 5.124], [4.715, 8.611, 8.22], [6.719, 2.961, 13.269], [8.283, 7.25, 10.787], [8.165, 13.288, 11.232], [1.712, 2.113, 8.838], [12.541, 10.646, 0.026], [10.047, 2.077, 5.838], [6.153, 2.437, 9.773], [6.619, 9.952, 7.679], [6.43, 12.246, 3.343], [9.134, 10.169, 12.921], [10.883, 10.6, 5.005], [5.945, 2.933, 3.819], [9.225, 3.531, 11.075], [3.082, 5.093, 1.181], [9.132, 11.831, 6.372], [7.365, 11.119, 11.663], [13.111, 9.002, 3.73], [12.843, 4.118, 6.72], [2.405, 5.451, 9.25], [2.79, 0.301, 3.553], [10.269, 9.683, 8.715], [8.717, 5.533, 7.945], [3.236, 11.83, 10.205], [6.064, 12.095, 8.418], [4.28, 12.85, 7.024], [0.851, 12.458, 4.251], [11.134, 7.38, 1.156], [7.624, 13.138, 1.535], [1.264, 10.589, 1.147], [6.465, 5.034, 8.41], [12.816, 0.332, 0.501], [0.138, 2.163, 10.606], [13.133, 0.651, 5.591], [9.39, 5.933, 3.982], [11.32, 0.667, 2.559], [10.052, 5.669, 11.564]]}}, "structure_relaxed_by_dft": {"cubic_cell_side_angstrom": 13.471, "positions_angstrom": {"Ag": [[11.641, 0.426, 9.102], [10.876, 2.849, 13.253], [7.318, 5.574, 2.457], [0.503, 4.819, 10.955], [1.688, 3.342, 13.262], [2.081, 8.23, 12.354], [4.166, 1.862, 8.198], [1.752, 7.942, 8.002], [2.156, 9.682, 4.189], [3.421, 4.07, 3.622], [8.026, 2.411, 2.536], [0.703, 3.05, 4.575], [3.548, 3.608, 10.721], [6.203, 5.367, 11.115], [2.95, 10.379, 7.039], [8.302, 3.792, 5.121], [5.378, 0.834, 5.204], [11.953, 3.703, 9.097], [5.148, 6.801, 0.584], [4.324, 11.877, 1.957], [5.751, 3.579, 6.534], [7.175, 1.247, 7.595]], "Ge": [[7.96, 7.3, 5.235], [1.74, 4.783, 7.123], [13.453, 7.058, 4.935], [13.126, 6.052, 1.48], [0.197, 10.621, 9.649], [5.616, 8.981, 3.47], [11.922, 9.526, 6.829]], "S": [[3.734, 10.745, 12.136], [4.348, 10.316, 4.724], [12.994, 4.408, 0.005], [10.467, 2.565, 2.28], [11.739, 0.593, 12.604], [3.112, 3.337, 6.129], [8.619, 7.536, 7.392], [1.907, 2.148, 2.587], [12.108, 7.293, 6.718], [0.375, 10.668, 7.364], [2.07, 6.746, 5.829], [2.734, 11.961, 0.038], [7.738, 9.252, 4.174], [5.196, 6.741, 3.672], [12.954, 5.265, 3.614], [3.576, 1.939, 12.557], [7.058, 5.105, 0.041], [4.336, 7.224, 11.423], [0.831, 8.619, 10.191], [5.827, 6.584, 5.63], [1.219, 12.38, 10.562], [5.244, 8.757, 10.483], [4.791, 2.391, 0.703]], "Se": [[5.339, 9.377, 1.201], [9.879, 2.227, 8.308], [1.845, 7.149, 1.308], [11.452, 11.38, 10.091], [9.669, 12.357, 1.744], [6.096, 0.481, 11.362], [0.622, 0.241, 7.719], [11.749, 6.149, 10.112], [7.684, 8.24, 12.927], [12.32, 8.444, 12.715], [8.622, 0.292, 5.456], [4.764, 8.693, 8.23], [6.832, 2.885, 13.436], [8.482, 7.256, 10.903], [8.425, 13.4, 11.249], [1.516, 2.154, 8.808], [12.713, 10.65, 0.066], [10.171, 2.119, 5.947], [6.159, 2.293, 9.824], [6.625, 10.055, 7.646], [6.336, 12.407, 3.458], [8.998, 10.166, 13.206], [10.842, 10.725, 5.096], [5.98, 3.054, 3.991], [9.335, 3.446, 11.271], [3.173, 5.19, 1.238], [9.385, 11.896, 6.678], [8.208, 11.108, 11.132], [13.253, 9.074, 3.783], [12.959, 4.256, 6.717], [2.521, 5.485, 9.276], [2.855, 0.394, 3.46], [10.467, 9.656, 8.76], [8.526, 5.39, 7.994], [3.33, 11.912, 10.233], [5.989, 12.169, 8.423], [4.16, 12.894, 7.069], [0.965, 12.569, 4.222], [11.247, 7.471, 1.113], [7.584, 13.311, 1.67], [1.366, 10.569, 1.126], [6.219, 5.187, 8.53], [12.932, 0.228, 0.856], [13.441, 2.037, 10.672], [13.212, 0.615, 5.51], [9.357, 5.923, 3.991], [11.301, 0.637, 2.731], [10.141, 5.597, 11.72]]}}, "run_times": ["melt and quench on the learned potential PET-MAD-S 1.6 (with VASP's single points, to correct its pressure), 6 runs (100 atoms): 2,937 to 10,972 s each on 4 vCPUs (AMD EPYC, Intel Xeon).", "r²SCAN+rVV10 relaxation in VASP, 6 runs (100 atoms): 1,420 to 7,448 s each on 16 vCPUs (AMD EPYC, Intel Xeon).", "a step, with no result, 4 runs: 131 to 172 s each on 16 vCPUs (AMD EPYC).", "r²SCAN+rVV10 elastic constants in VASP, 6 runs (100 atoms): 862 to 1,891 s each on 16 vCPUs (AMD EPYC, Intel Xeon).", "HSE06 levels in VASP, 4 runs (100 atoms): 225 to 338 s each on 16 vCPUs (AMD EPYC).", "r²SCAN optical spectrum in VASP, 4 runs (100 atoms): 771 to 1,351 s each on 16 vCPUs (AMD EPYC)."]}